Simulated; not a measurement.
{"formula": "Sr2SiO4", "space_group": "Pnma", "property": "core-level binding energy in X-ray photoemission", "of": {"line": "O 1s"}, "method": {"name": "HSE06 without the valence electrons' spin–orbit coupling, with a core electron taken out of one atom in a supercell of 56 atoms, and the valence electrons relaxed (ΔSCF)", "program": "dft", "known_error": "In our tests without moments, this calculation in HSE06 missed 25 measured lines of B to Ti by 0.45 eV on average, mostly on the low side."}, "notes": ["The hole leaves the supercell charged. The DFT code adds 0.72 eV for its periodic images, with the electrons' permittivity of 3.1 to 3.2 that it gives in r²SCAN.", "Counted from the valence band's top, an energy tells as much of that top as of the atom's charge, and a spectrum that is counted from the Fermi level would lie higher.", "The sites of O are numbered as the structure lists them, and a value without a site is the mean over its atoms.", "The energies are the calculation's own, with no measured line to set their scale. In the supercell, the DFT code's search for a lower state of the electrons was off. Satellites, vibrations and surfaces are left out.", "The remaining notes are on the crystal's structure and ground state.", "A real form can lie above another if it is made at high pressure or temperature. DFT can also misrank two forms, as r²SCAN puts rutile above anatase, and hcp Co above bcc.", "The gap in r²SCAN is typically 20 to 30% too narrow, by our tests."], "caution": "The crystal's structure or ground state is in some doubt; see the notes after the results.", "structure": {"cell": {"a": 7.076, "b": 5.601, "c": 9.82}, "sites": [["Sr", "4c", 0.0038, 0.25, 0.1965], ["Sr", "4c", 0.3449, 0.25, 0.9253], ["Si", "4c", 0.2788, 0.25, 0.5795], ["O", "4c", 0.0072, 0.25, 0.9259], ["O", "4c", 0.1844, 0.25, 0.426], ["O", "8d", 0.1982, 0.012, 0.6549]], "relaxed_in": "r²SCAN", "starting_structure": "a calculated one from the Materials Project"}, "values": {"binding_energy_from_the_valence_band_top_eV": 526.85, "binding_energy_from_the_valence_band_top_by_site_eV": {"O1": 526.71, "O2": 526.97, "O3": 526.87}, "counted_from": "the valence band's top"}, "ground_state": {"method": "r²SCAN", "program": "dft", "energy_above_hull_meV_per_atom": 6, "magnetic_order": "none"}, "notes_on_the_results": {"notes": ["The same calculation in plain r²SCAN gives a mean of 528.34 eV. Part of that difference is the core's own, and alike in all of the element's crystals.", "The remaining notes are on the crystal's structure and ground state.", "The crystal lies 6 meV per atom above another structure of this formula, one from the Materials Project in space group P2_1/c."]}, "run_times": {"this_property": ["HSE06 single point (28 atoms, 16 k-points): 42 s on 16 vCPUs (AMD EPYC).", "r²SCAN DFPT permittivity and Born charges with their ground state (28 atoms, 24 k-points): 60 s on 16 vCPUs (AMD EPYC).", "pydefect, image-charge correction: 1 s on 4 vCPUs (Intel Xeon).", "HSE06 ΔSCF core-level binding energy from a ground state and a spin-polarised core-hole run, 3 runs (56 atoms, 8 k-points): 13 to 19 min each on 16 vCPUs, summing to 46 min.", "r²SCAN single point (28 atoms, 16 k-points): 6 s on 4 vCPUs (AMD EPYC).", "r²SCAN ΔSCF core-level binding energy from a ground state and a spin-polarised core-hole run, 3 runs (56 atoms, 8 k-points): 32 to 34 s each on 16 vCPUs (AMD EPYC), summing to 1.7 min.", "Together these used 13 vCPU-hours."]}}